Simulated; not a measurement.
{"formula": "AlTi3N2", "space_group": "P6_3/mmc", "property": "optical response and colour of a metal", "method": {"name": "r²SCAN", "program": "dft", "known_error": "In our tests on 21 metals, its reflectance near 633 nm missed the measured one by 4 percentage points in the median, but by 19 to 28 in copper, TiN and AuAl₂, and in an earlier test by 38 in VN."}, "notes": ["The spectrum is that of independent particles, without local fields or spin–orbit coupling. The free electrons' damping isn't calculated, but taken as 0.1 eV. The transitions between bands are smeared by 0.1 eV, and their lifetimes, which would smooth peaks and dips, are left out.", "A reflectance is a flat surface's at normal incidence, and the colour is that of its mirror reflection in daylight. They and ε are means over polarisations. The film is free-standing and has that mean ε, and the sunlight is AM1.5G. The sphere is far smaller than the wavelength, and a value for a range is a mean over photon energy. The dip is the lowest clear local minimum from 390 to 750 nm, and its place is only rough.", "The lowest plasmon is taken as the first energy at which ε₁ rises through zero with an ε₂ under 2, or under 5 if that zero is sharp. The strongest peak of energy loss can lie far higher. Over 8 eV ε₁ often grazes zero, so the plasmon can be many eV wide, and another zero could have counted. Its energy hasn't been tested against measurement."], "structure": {"cell": {"a": 2.981, "c": 18.476}, "sites": [["Al", "2b", 0, 0, 0.25], ["Ti", "2a", 0, 0, 0], ["Ti", "4f", "1/3", "2/3", 0.1294], ["N", "4f", "1/3", "2/3", 0.5673]], "relaxed_in": "r²SCAN", "starting_structure": "a calculated one, made by putting other elements into a structure from the Materials Project or the Crystallography Open Database and relaxing it with the learned potential PET-OMat"}, "values": {"unscreened_plasma_energy_of_free_electrons_eV": 2.72, "least_unscreened_plasma_energy_over_polarisations_eV": 2.45, "polarisation_of_plasmon_and_onset": "across c", "lowest_plasmon_eV": 15.86, "interband_onset_eV": null, "reflectance_percent": {"450 nm": 57, "550 nm": 56, "633 nm": 59, "650 nm": 59}, "permittivity_at_633_nm": {"ε1": -2.1, "ε2": 23}, "dip_in_reflectance": {"wavelength_nm": 550, "reflectance_percent": 55}, "interband_ε2": {"0.5 eV": 52, "0.75 eV": 35, "1 eV": 30, "1.25 eV": 50, "1.5 eV": 39, "2 eV": 23, "3 eV": 10, "5 eV": 9.7}, "plasmonic_quality_−ε1/ε2_at_633_nm": 0.09, "colour_CIELAB": {"L*": 80, "a*": 1, "b*": 0, "C*": 1}, "sunlight_absorbed_by_an_opaque_piece_percent": 41, "daylight_through_a_10_nm_film_percent": 21, "width_of_hyperbolic_range_eV": 0.0, "absorption_of_a_small_sphere_in_water_um2_per_um3": {"400 to 700 nm": 17, "700 to 1350 nm": 3.5}, "mean_interband_ε2_from_800_to_2500_nm": 40}, "ground_state": {"method": "r²SCAN", "program": "dft", "energy_above_hull_meV_per_atom": 15, "magnetic_order": "none"}, "notes_on_the_results": {"notes": ["The free electrons' plasma energy is 2.72 eV (2.9 across c and 2.4 along c). The plasmon is given for light polarised across c, where the crystal conducts best. That polarisation's ε₁ first rises through zero at 0.60 eV, but with an ε₂ of 45 that is too damped to count as a plasmon. The lowest zero that is sharp, or has little loss, is the plasmon at 15.86 eV.", "Up to 8 eV, the mean ε₂ of the transitions between bands has local peaks of 51 at 1.3 eV, 10 at 6.1 eV and 9.9 at 6.8 eV. For light polarised across c, the ε₂ of the transitions between bands is already over 1 at 0.3 eV, the lowest energy that is looked at, so no onset is given. A clear window, in which it stays under 1 just above the plasmon, is looked for only where the plasmon lies under 5 eV.", "At 633 nm, by axis, ε is 1.9 + 24i across c and −10 + 20i along c. Depending on the polarisation, it reflects 55% across c and 65% along c, a contrast of 9 points by the unrounded values.", "Between 0.5 and 5 eV, a small sphere of it in water absorbs with its most prominent peak at 3.84 eV, where its cross-section for each volume is 50 μm² per μm³ and ε is 0.13 + 5.6i for the polarisation that absorbs most. The sphere's plasmon needs ε₁ near −3.5 and a small ε₂.", "From 0.3 eV, the lowest energy that is looked at, to 0.59 eV, ε₁ is negative for one polarisation and positive for another, and that is the widest of several such stretches. But to count as hyperbolic it has to be larger in size than ε₂ in both, and no such range is 0.05 eV wide. Within that stretch it comes nearest at 0.30 eV, where ε is −17 + 98i across c and 19 + 53i along c."]}, "run_times": {"this_property": ["r²SCAN single point with independent-particle optics (12 atoms, 675 k-points, 77 empty bands): 21 min on 4 vCPUs (AMD EPYC)."]}}